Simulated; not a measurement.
{"formula": "CoP3", "space_group": "Im-3", "property": "the elastic constants, and the bulk, shear and Young's moduli", "method": {"name": "small strains, starting from the crystal as relaxed in PBEsol", "program": "our DFT code", "run_in": "PBEsol", "as_run": ["Our DFT code strained the relaxed crystal, in PBEsol."], "in_general": "The cell is strained slightly along each independent direction, its atoms are relaxed, and the elastic constants are read from the stresses, in the ground state's own method and magnetic order. The moduli are Hill's means for a dense polycrystal at 0 K. They say how a perfect crystal gives at first, and nothing of when it yields or breaks. Our DFT code, VASP or ABINIT gives the forces and stresses, and our own scripts fit the constants to them. Outside our DFT code they also relax the atoms, and they correct VASP's stress for its cutoff."}, "notes": ["Our DFT code strained the relaxed crystal, in PBEsol."], "values": {"bulk_modulus_in_GPa": 167, "shear_modulus_in_GPa": 123, "Young's_modulus_in_GPa": 297}, "structure": {"cell": {"a": 7.64}, "sites": [["Co", "8c", 0.25, 0.25, 0.25], ["P", "24g", 0, 0.1471, 0.3472]], "relaxed_in": "PBEsol", "starting_structure": "a measured one from the Crystallography Open Database"}, "notes_on_the_results": {"notes": ["Elastic constants in GPa (atoms relaxed under strains of about 2%): C₁₁ = 345, C₁₂ = 78.0, C₄₄ = 117.", "A polycrystal, by Hill's mean: bulk modulus 167 GPa, shear modulus 123 GPa, Young's modulus 297 GPa, Poisson's ratio 0.20."]}, "run_times": {"this_calculation": ["Our DFT code, PBEsol relaxation in a fixed cell for the elastic constants, 2 runs (16 atoms, 10×10×10 k-mesh, 5 steps): 50 s to 4.1 min each on 16 vCPUs."]}}